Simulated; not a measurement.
{"material": "AgIn with Fe on 3 of 10 Ag sites and Pb on 5 of 10 In sites", "family": "alloyed compounds of solder joints and wire bonds", "design": {"compound": "AgIn", "pad_additive": "Fe", "pad_percent": 30, "solder_additive": "Pb", "solder_percent": 50}, "formula": "Ag7Fe3In5Pb5", "started_from": "a structure of the plain compound from a list of calculated crystals, which a learned potential may have relaxed", "space_group_of_that_start": "Pm-3m", "method": "r²SCAN, at 0 K, with the cell and atoms relaxed and without spin–orbit coupling", "check_against_measurements": {"summary": "For plain compounds the change of volume passed its check against diffraction, where differences between two missed by 1.6 percentage points (root mean square, 106 crystals), or 2.1 for those of Fe and Co (19). So did an additive's effect on it in alloys without Fe or Co, missing by 0.8 in 10 series. The heat was compared with calorimetry on 52 crystals, and on 11 additions, whose effects it missed by 3.7 kJ for each mole of atoms, against a bar of 2.5, and the energy above rivals is unchecked.", "properties": {"change of volume": {"bar": "missed, with an error in an additive's effect of 1.01 percentage points in alloys with Fe or Co, the only ones that missed, against a bar of 1 and 1.7 for predicting no change", "least_change_taken_as_resolved": "2.2 percentage points"}, "heat of reaction": {"bar": "missed, with an error in a change of 11 kJ for each mole of atoms, against a bar of 8 and 27 for predicting no change", "least_change_taken_as_resolved": "11.1 kJ/mol of atoms"}}}, "warnings": "The compound is in the lowest of the ordered structures that were tried, which isn't always the one that is known, and it may form only when hot or under pressure. Most measured compounds of Cu, Ni, Fe and Co give out more heat than is calculated, so a positive heat needn't mean that one doesn't form. The rivals are the elements and a list of binary compounds, calculated in the same way, with no solid solutions or ternary compounds. Phonons aren't tested.", "volume_change_on_forming_from_the_solid_elements_percent": -1.96, "heat_of_formation_kJ_per_mole_of_atoms": 18.15, "energy_above_its_rivals_kJ_per_mole_of_atoms": 21.18, "rivals_lowest_mixture_by_shares_of_the_atoms": {"Fe": 0.15, "Pb": 0.25, "Ag9In4": 0.418, "AgIn2": 0.182}, "largest_move_of_an_atom_on_relaxing_angstrom": 1.32, "largest_strain_of_the_cells_shape_percent": 19.4, "passes_the_test_of_stability": false, "test_of_stability": "On relaxing, no atom moves by over 0.6 Å and the cell's shape strains by at most 12%. The crystal also lies at most 5 kJ for each mole of atoms above its rivals, or, if the compound without additives already lies above its own rivals, at most 5 kJ more than that.", "volume_cubic_angstrom_per_atom": 21.739, "density_g_per_cm3": 9.673, "structure_before_relaxing": {"cell_angstrom": [[7.7094, 0.0, 0.0], [-3.0838, 7.0658, 0.0], [-1.5419, -0.6729, 7.5236]], "symbols": ["In", "Ag", "In", "Fe", "Pb", "Ag", "In", "Ag", "In", "Ag", "Pb", "Ag", "Pb", "Ag", "Pb", "Fe", "In", "Fe", "Pb", "Ag"], "fractional_positions": [[0.75, 0.2, 0.85], [0.0, 0.0, 0.0], [0.75, 0.4, 0.45], [0.0, 0.2, 0.6], [0.25, 0.2, 0.35], [0.5, 0.0, 0.5], [0.75, 0.6, 0.05], [-0.0, 0.4, 0.2], [0.25, 0.4, 0.95], [0.5, 0.2, 0.1], [0.75, 0.8, 0.65], [-0.0, 0.6, 0.8], [0.25, 0.6, 0.55], [0.5, 0.4, 0.7], [0.75, 0.0, 0.25], [0.0, 0.8, 0.4], [0.25, 0.8, 0.15], [0.5, 0.6, 0.3], [0.25, 0.0, 0.75], [0.5, 0.8, 0.9]]}, "structure_after_relaxing": {"cell_angstrom": [[8.3046, 0.3958, -1.0318], [-3.011, 6.5359, 0.153], [-2.6984, -1.057, 8.2043]], "symbols": ["In", "Ag", "In", "Fe", "Pb", "Ag", "In", "Ag", "In", "Ag", "Pb", "Ag", "Pb", "Ag", "Pb", "Fe", "In", "Fe", "Pb", "Ag"], "fractional_positions": [[0.75095, 0.12283, 0.90705], [0.0652, -0.04003, -0.02924], [0.75445, 0.39652, 0.44499], [-0.10989, 0.17076, 0.67826], [0.27948, 0.26634, 0.29915], [0.49181, 0.03591, 0.53514], [0.74839, 0.68045, 0.02108], [-0.04383, 0.44019, 0.20475], [0.23963, 0.38994, 0.92187], [0.54287, 0.24405, 0.05877], [0.68737, 0.75078, 0.59144], [-0.06294, 0.53402, 0.84598], [0.22645, 0.58429, 0.577], [0.51576, 0.37416, 0.72053], [0.82594, 0.02053, 0.32405], [0.09688, 0.86048, 0.32022], [0.30972, 0.76295, 0.21199], [0.55366, 0.58877, 0.21979], [0.18595, -0.00819, 0.68573], [0.44215, 0.82518, 0.96148]]}, "additives_sites": "One ordered arrangement, the lowest that the learned potential PET-MAD found on relaxing candidates. It also gave the starting volume.", "moments_from_a_parallel_start_bohr_magnetons": [-0.02, -0.01, -0.05, 2.75, -0.01, -0.02, -0.02, -0.01, -0.04, -0.01, -0.02, -0.01, -0.01, -0.0, -0.04, 2.94, -0.04, 2.78, -0.02, -0.01], "run_times": ["search of arrangements with the learned potential PET-MAD (20 atoms): 144 s on 16 vCPUs (Intel Xeon).", "r²SCAN relaxation of the cell, 2 runs (20 atoms): 3,246 to 4,817 s each on 16 vCPUs (AMD EPYC).", "r²SCAN relaxation of the cell, 5 runs (20 atoms): 4,286 to 5,087 s each on 60 vCPUs (AMD EPYC, Intel Xeon)."]}